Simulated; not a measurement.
{"formula": "TiNi4Zn5", "space_group": "P4/mmm", "property": "magnetic ground state among collinear orders", "method": {"name": "r²SCAN", "program": "dft", "known_error": "On metals with no moment on V to Ni or in an f shell in our tests, it told rightly whether a magnet has a net moment or is an antiferromagnet in 4 of 7, gave moments to 7 of 18 that have no magnetic order, and made weak magnets' moments several times too large. Its competing phases and elements may have used any of our builds. Put on one zero, their energies agreed within 0.13 meV per atom in nine of ten, but about one magnetic run in fifty ended in another state."}, "notes": ["The moments are spins alone, and a site's is that within a sphere whose radius is about 0.4 of its atom's shortest bond.", "A label such as Ni1 counts that element's sites, in the structure's order.", "r²SCAN can give a metal moments that are too large, or that the real one lacks, and can choose the wrong order."], "caution": "Some of these results are doubtful; see the notes after them.", "structure": {"cell": {"a": 2.756, "c": 16.217}, "sites": [["Ti", "1a", 0, 0, 0], ["Ni", "2g", 0, 0, 0.2176], ["Ni", "2g", 0, 0, 0.4059], ["Zn", "1d", 0.5, 0.5, 0.5], ["Zn", "2h", 0.5, 0.5, 0.1227], ["Zn", "2h", 0.5, 0.5, 0.3114]], "relaxed_in": "r²SCAN", "starting_structure": "a calculated one from the Alexandria database"}, "values": {"magnetic_order": "antiferromagnetic", "kind_of_order_is_decided_in_this_method": false, "net_moment_μB_per_formula_unit": 0.0, "site_moments_μB": {"Ti": [0.8, -0.8], "Ni1": [0.06, -0.06]}, "list_of_orders": [{"order": "the ground state's order (spins opposed in none of the Ti–Ti pairs at 2.76 Å, none at 3.90 Å and all at 16.22 Å)", "energy_meV_per_magnetic_atom": -1.9}, {"order": "parallel spins", "energy_meV_per_magnetic_atom": 0}, {"order": "spins opposed in none of the Ti–Ti pairs at 2.76 Å, none at 3.90 Å and half at 16.22 Å", "energy_meV_per_magnetic_atom": 1.0}, {"order": "spins opposed in 1/4 of the Ti–Ti pairs at 2.76 Å, half at 3.90 Å and all at 16.22 Å", "energy_meV_per_magnetic_atom": 3.5}]}, "ground_state": {"method": "r²SCAN", "program": "dft", "energy_above_hull_meV_per_atom": 58}, "notes_on_the_results": {"notes": ["By their coarse meshes of k-points, the list's energies can be several meV off.", "The magnetic order is undecided, since the lowest states are too close to rank with confidence. One of them has a net moment of 1.1 μB per formula unit, and the values are for another. Spins are parallel out to 16.07 Å, and opposed in all of the Ti–Ti pairs at 16.22 Å and in all at 16.45 Å. The spins form alternating (001) layers, 16.2 Å apart.", "This is the lowest state found from 14 collinear starts. The list's distances and energies, per Ti, are from rougher runs with fewer k-points, on the structure relaxed from parallel spins. With the full k-points, and relaxed only where that promised a gain, this state lies 1.4 meV per Ti below parallel spins. Relaxing this order promised next to no gain, so its structure is the one to which the parallel start relaxed. The list leaves out further states, from +24 up."]}}